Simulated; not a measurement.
{"formula": "MnCuAu2", "space_group": "Fm-3m", "property": "optical response and colour of a metal", "method": {"name": "r²SCAN", "program": "dft", "known_error": "In our tests on 21 metals, its reflectance near 633 nm missed the measured one by 4 percentage points in the median, but by 19 to 28 in copper, TiN and AuAl₂, and in an earlier test by 38 in VN."}, "notes": ["The spectrum is that of independent particles, without local fields or spin–orbit coupling. The free electrons' damping isn't calculated, but taken as 0.1 eV. The transitions between bands are smeared by 0.1 eV, and their lifetimes, which would smooth peaks and dips, are left out.", "A reflectance is a flat surface's at normal incidence, and the colour is that of its mirror reflection in daylight. They and ε are means over polarisations. The film is free-standing and has that mean ε, and the sunlight is AM1.5G. The sphere is far smaller than the wavelength, and a value for a range is a mean over photon energy.", "The lowest plasmon is taken as the first energy at which ε₁ rises through zero with an ε₂ under 2, or under 5 if that zero is sharp.", "The remaining notes are on the crystal's structure and ground state.", "r²SCAN can give a metal moments that are too large, or that the real one lacks, and can choose the wrong order."], "caution": "The crystal's structure or ground state is in some doubt; see the notes after the results.", "values": {"unscreened_plasma_energy_of_free_electrons_eV": 6.06, "polarisation_of_plasmon_and_onset": "in the direction in which the crystal conducts best", "lowest_plasmon_eV": null, "interband_onset_eV": null, "reflectance_percent": {"450 nm": 57, "550 nm": 59, "633 nm": 65, "650 nm": 67}, "permittivity_at_633_nm": {"ε1": -6.6, "ε2": 16}, "interband_ε2": {"0.5 eV": 89, "0.75 eV": 87, "1 eV": 39, "1.25 eV": 22, "1.5 eV": 13, "2 eV": 16, "3 eV": 11, "5 eV": 4.4}, "plasmonic_quality_−ε1/ε2_at_633_nm": 0.41, "colour_CIELAB": {"L*": 82, "a*": 3, "b*": 2, "C*": 4}, "sunlight_absorbed_by_an_opaque_piece_percent": 29, "daylight_through_a_10_nm_film_percent": 27, "width_of_hyperbolic_range_eV": null, "absorption_of_a_small_sphere_in_water_um2_per_um3": {"400 to 700 nm": 19, "700 to 1350 nm": 3.5}, "mean_interband_ε2_from_800_to_2500_nm": 48}, "structure": {"cell": {"a": 6.282}, "sites": [["Mn", "4a", 0, 0, 0], ["Cu", "4b", 0.5, 0.5, 0.5], ["Au", "8c", 0.25, 0.25, 0.25]], "relaxed_in": "r²SCAN", "starting_structure": "a calculated one from the Alexandria database"}, "ground_state": {"method": "r²SCAN", "program": "dft", "energy_above_hull_meV_per_atom": 36, "magnetic_order": "antiferromagnetic", "kind_of_order_is_decided_in_this_method": false}, "notes_on_the_results": {"notes": ["The free electrons' plasma energy is 6.06 eV (6.5 at 38° from b, 6.5 at 38° from c and 5.1 at 55° from c). The plasmon is given for light polarised in the direction in which the crystal conducts best. That polarisation's ε₁ first rises through zero at 5.47 eV, but with an ε₂ of 4.2 that is too damped to count as a plasmon. With such a loss a zero counts only if its width is under a fifth of its energy, and this one's width is 4.05 eV. That polarisation has no plasmon up to 24 eV.", "Up to 8 eV, the mean ε₂ of the transitions between bands has local peaks of 90 at 0.5 eV, 16 at 2.0 eV and 5.4 at 6.4 eV. For light polarised in the direction in which the crystal conducts best, the ε₂ of the transitions between bands is already over 1 at 0.3 eV, the lowest energy that is looked at, so no onset is given.", "At 633 nm, depending on the polarisation, the reflectance runs from 61 to 68%, a contrast of 6 points by the unrounded values.", "Between 0.5 and 5 eV, a small sphere of it in water absorbs with its most prominent peak at 4.72 eV, where its cross-section for each volume is 96 μm² per μm³ and ε is −1.9 + 4.4i. The sphere's plasmon needs ε₁ near −3.5 and a small ε₂.", "From 1.60 eV to 1.92 eV, ε₁ is negative for one polarisation and positive for another, and that is the widest of several such stretches. But to count as hyperbolic it has to be larger in size than ε₂ in both, and no such range is 0.05 eV wide. Within that stretch it comes nearest at 1.68 eV, where ε is −19 + 9.5i at 38° from b and 1.5 + 23i at 55° from c.", "r²SCAN puts the filled d bands of Cu and Au too high, so any transitions from them begin too low, in a true metal by some tenths of an eV. These are the figures of the magnetic order that is given, and can change much with that order. The plasma energy and colour can be far off if the moments are false. Its magnetic order, with its orbitals, has less symmetry than the structure, and so adds to any difference between polarisations. Domains, or warmth, would average that part out.", "The order of its spins splits polarisations that the structure makes alike, so its contrast between polarisations and any hyperbolic range may owe something to that order, and aren't given as values.", "The remaining notes are on the crystal's structure and ground state.", "The magnetic order is undecided, since the lowest states are too close to rank with confidence.", "A non-collinear magnetic order, of which none was calculated, is likely to be lower."]}, "run_times": {"this_property": ["r²SCAN single point with independent-particle optics (8 atoms, 1,728 k-points, 122 bands, k·p interpolation between the k-points, spin-polarised): 2.4 min on 16 vCPUs (Intel Xeon)."]}}